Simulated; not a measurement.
{"material": "amorphous Si₆₃Al₃₇ oxide", "nominal_atomic_percent": {"Al": 13.14, "O": 64.48, "Si": 22.38}, "how_its_cells_were_made": "The learned potential PET-MAD-S 1.6 cooled 6 melts of about 101 atoms (starting temperature 4000 to 4500 K) at 88 to 99 K/ps, with its pressure corrected to DFT's, to 45% of their starting temperature, and then to 300 K in a few ps. VASP, in r²SCAN+rVV10 without spin, then relaxed each glass's atoms and volume at 0 K. Springs kept the hot anions from pairing. So fast a quench leaves more disorder than a real glass has, and the composition may really crystallise or unmix.", "cell": "Number 2 of 6. One cell's values scatter about the glass's.", "atoms_in_the_cell": {"Al": 12, "O": 62, "Si": 22}, "structure": {"method": "A learned potential's quench, last relaxed in r²SCAN+rVV10 by our DFT code.", "cubic_cell_side_angstrom": 11.038, "positions_angstrom": {"Al": [[4.63, 5.51, 8.03], [5.54, 9.87, 5.26], [3.8, 7.93, 3.88], [2.83, 7.87, 6.82], [0.29, 1.52, 8.95], [10.87, 10.51, 3.37], [8.22, 5.96, 7.13], [3.13, 10.19, 9.41], [5.42, 6.48, 5.59], [6.22, 3.87, 3.59], [3.16, 2.91, 8.04], [4.84, 3.14, 5.82]], "O": [[6.35, 8.47, 9.29], [8.78, 6.74, 3.41], [3.41, 8.22, 2.27], [0.32, 5.12, 8.57], [9.97, 7.95, 9.79], [1.57, 2.83, 8.91], [8.04, 8.61, 0.36], [4.44, 3.74, 4.11], [8.14, 4.06, 3.43], [6.45, 5.61, 4.27], [10.73, 1.41, 7.28], [4.02, 10.64, 4.83], [2.55, 9.16, 8.01], [6.17, 10.38, 0.11], [6.8, 1.04, 9.26], [0.05, 5.14, 5.88], [8.28, 0.85, 0.43], [1.41, 6.99, 7.12], [3.04, 5.01, 2.15], [9.83, 6.92, 7.41], [5.9, 9.6, 6.95], [10.2, 8.94, 3.19], [10.57, 1.6, 10.49], [10.25, 0.0, 4.95], [8.6, 5.29, 5.64], [10.53, 0.23, 1.82], [6.73, 11.03, 4.76], [3.3, 2.64, 6.39], [8.35, 1.35, 6.37], [4.32, 0.15, 8.77], [3.89, 6.23, 4.38], [5.26, 4.76, 6.54], [8.14, 6.17, 10.66], [1.48, 0.09, 8.94], [10.11, 7.11, 1.24], [1.58, 10.51, 3.61], [2.66, 8.57, 5.16], [5.77, 1.48, 6.85], [0.41, 6.72, 3.67], [4.27, 6.97, 7.05], [6.42, 2.65, 4.89], [1.74, 4.7, 10.85], [1.7, 10.78, 6.23], [9.56, 2.56, 1.87], [10.65, 4.42, 3.27], [1.94, 4.54, 4.42], [5.77, 5.77, 9.28], [5.95, 4.0, 1.94], [4.69, 2.68, 8.8], [6.89, 7.13, 6.89], [5.72, 1.81, 0.51], [8.1, 4.89, 8.42], [3.35, 6.65, 0.12], [10.93, 9.37, 7.72], [9.92, 2.48, 4.7], [5.36, 8.18, 4.7], [8.38, 9.01, 7.85], [5.47, 7.97, 0.68], [3.28, 9.25, 10.82], [4.25, 4.06, 0.04], [6.93, 3.84, 10.57], [3.01, 4.74, 8.46]], "Si": [[9.8, 1.26, 0.87], [2.47, 10.26, 4.88], [3.34, 4.85, 3.72], [9.08, 7.41, 0.03], [9.79, 8.39, 8.26], [6.8, 0.8, 10.88], [5.69, 3.43, 0.49], [1.27, 10.17, 7.62], [9.59, 3.22, 3.31], [3.15, 5.11, 0.56], [5.42, 1.28, 8.46], [3.84, 8.08, 0.73], [0.21, 6.0, 7.21], [6.93, 1.27, 5.67], [8.08, 5.56, 4.18], [6.8, 8.58, 7.75], [10.17, 7.42, 2.86], [1.59, 4.45, 9.28], [6.53, 8.84, 10.88], [0.5, 5.23, 4.32], [9.9, 1.27, 5.85], [7.21, 5.18, 9.73]]}}, "density": {"method": "The volume that VASP's r²SCAN+rVV10 gave after the learned potential's quench.", "known_error": "It was 4% from the measured density (root mean square) in 45 oxide glasses and dense films.", "g_per_cm3": 2.39}, "thermal_conductivity": {"method": "Calculated by the harmonic theory of Allen and Feldman, in r²SCAN+rVV10 without spin, by our plane-wave PAW DFT code. That relaxed the cell's atoms again at its volume, to 0.003 eV/Å, and found its force constants by perturbation theory, at 500 eV and Γ. They were interpolated to 4×4×4 wavevectors, with the long-ranged forces of the Born charges. A mode's diffusivity sums its couplings to the others by the heat flux, and we gave that sum's delta function a Gaussian's standard deviation of 1.6 meV, which is four spacings of the lower half of the modes. The modes have Bose–Einstein statistics, and the structure is frozen at every temperature. Anharmonicity, the long free paths of sound waves, any electrons' heat and a film's interfaces are left out.", "known_error": "It usually reads low, and it failed its check on films. For about 55 bulk oxide glasses at room temperature, it gave a median 0.8 of the measured value, and 0.65 to 1.1 for eight in ten. About a quarter of those were measured as diffusivities, which we multiplied by our own heat capacities. For 19 oxide and nitride films the median was 0.8 too, but that range was 0.5 to 1.6, and it predicted the changes between one laboratory's films no better than assuming none. In–Zn and In–Ga–Zn oxides read 0.45 to 0.75, and no oxide of Hf or Zr could be checked. Other temperatures are nearly unchecked, and the cold values can be much lower still, as Si₃N₄'s was at 100 K.", "at_300_k_w_per_m_k": 0.934, "along_x_y_and_z_at_300_k_w_per_m_k": [0.916, 0.827, 1.06], "by_temperature_w_per_m_k": {"100 K": 0.439, "150 K": 0.629, "200 K": 0.763, "250 K": 0.861, "300 K": 0.934, "400 K": 1.03, "500 K": 1.09, "600 K": 1.13}}, "dielectric_response": {"method": "Perturbation theory in r²SCAN+rVV10 by our DFT code, on a shifted 2×2×2 mesh, with the ions' part from the harmonic modes at Γ. One soft mode can dominate that part in a cell.", "known_error": "These weren't themselves checked against measurements. In 356 oxide cells both constants were a median 2% above those of a method in VASP, whose static constant erred by about 25% against measured oxides. That one was 1.6 to 1.8 times too high for five of nine films with much La or Zr, and only 0.4 to 0.6 of the four highest measured constants, those of Nb₂O₅, SrTa₂O₆, LaLuO₃ and a bismuth borate.", "electronic_dielectric_constant": 2.27, "static_dielectric_constant": 4.73, "mean_born_charges_e": {"Al": 2.66, "O": -1.65, "Si": 3.19}}, "run_times": ["r²SCAN+rVV10 relaxation, perturbation theory with a field and Allen–Feldman sums in our DFT code (96 atoms): 363 s on 16 vCPUs (AMD EPYC)."]}